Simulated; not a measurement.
{"material": "amorphous AlN on Ge₇Sn", "family": "amorphous insulators on silicon, germanium and other cubic channels", "design": {"channel": "Ge7Sn", "host": "Al", "guest": null, "share": 0.2, "nitrogen": 1}, "what": "one periodic stack of amorphous AlN and Ge₇Sn(001), with two interfaces", "formula": "Al95Sn12Ge76N105O", "method": "A stack is periodic, with two abrupt interfaces on Ge₇Sn(001), and has no native oxide, interlayer, hydrogen or fixed charge. The insulator has just enough extra anions to take the electrons of the faces' cut bonds. The channel is an unstrained, ordered cell of eight atoms, and not a random alloy. The insulator was melted and quenched between the faces by the learned potential PET-MAD, with every mass set to 25 u, under restraints that keep the channel whole, its back bonds free of anions, the anions apart and the film unpolarised. Then r²SCAN relaxed it for up to about eight steps at one k-point, with the channel's inner planes held, and lined up the two sides by the potentials at their atoms. The insulator's edges are medians over 6 cells of the glass alone, which PET-MAD quenched and r²SCAN relaxed. They are from PBE0 with 1/ε∞ of exact exchange, in one snapshot of PET-MAD's zero-point and 300 K vibrations. The channel's edges are HSE06's at r²SCAN's lattice, with the valence edge raised as spin–orbit coupling raises r²SCAN's. The code is our DFT code, but for the channel's lattice and spin–orbit shift and the glass's ε∞, which are VASP's.", "check_against_measurements": {"summary": "This method failed its check, against internal photoemission from one group on 12 channels and photoemission from seven groups on silicon. Between channels, a change in the insulator's conduction edge over the channel's valence edge was 0.68 eV off (root mean square), where 0.5 was allowed and predicting no change gives 0.70. A change of insulator was 0.69 eV off for electrons, against 0.64, and 0.87 for holes, against 0.92. Without silica, both were about twice as far off as predicting no change. Against internal photoemission, the conduction edges of insulators other than silica lay 0.5 eV too low on silicon, on average, and 0.5 eV too high on germanium. Barriers for holes were 0.7 eV too high on average, and Al₂O₃'s and HfO₂'s on silicon 0.9 to 2.3 eV too high. Nine of the alloy channels weren't compared, SiGe among them. The channel's gap, which the barrier for electrons subtracts, is unchecked, as are the density, the permittivity and the bonds.", "properties": {}}, "caveats": ["The potential feels no long-range field, and it sets where the ions near the interface end up, and so the interface's dipole. Melting eight pairs again in r²SCAN moved their mean barriers by up to 0.7 eV, and the standard errors leave that out.", "A stack has a gap if r²SCAN gives it over 0.3 eV at its one k-point. The others are averaged in, and the mean is unsound if they are the majority.", "By our own rule, a cell is partly crystallised if its cations' strongest Bragg peak is over half a perfect crystal's. Glassy ones have 0.15 to 0.4 of it, and some lie between.", "The hybrid's gaps of these glasses can miss those of real films by about 2 eV either way. Silica's is 9.9 eV against a measured 8.9 (Afanas'ev and Stesmans, 2000)."], "caution": "Some of these results are doubtful; see the notes after them.", "this_stack": {"electron_barrier_ev": null, "hole_barrier_ev": null, "r2scan_gap_at_one_k_point_ev": 0.02}, "mean_of_all_stacks": {"electron_barrier_ev": null, "hole_barrier_ev": null, "percent_with_a_gap": 0.0}, "partly_crystallised": false, "strongest_bragg_peak_of_the_cations": 0.125, "mean_atom_of_the_channel_faces": {"bonds_to_insulator_anions": 1.688, "bonds_to_insulator_cations": 0.375, "bonds_along_the_face": 0.125, "share_with_under_four_bonds": 0.188}, "largest_force_left_ev_angstrom": 0.047, "quench_ps": 13.8, "structure_from_learned_potential": {"lattice_angstrom": [[11.592, 0.0, 0.0], [0.0, 11.592, 0.0], [0.0, 0.0, 34.461]], "sites_fractional": [["Ge", 0.9822, 0.9886, 0.4188], ["Ge", 0.3017, 0.3054, 0.4199], ["Ge", 0.0286, 0.5136, 0.4295], ["Ge", 0.1609, 0.775, 0.4368], ["Ge", 0.5368, 0.994, 0.4291], ["Ge", 0.7553, 0.2938, 0.4238], ["Ge", 0.43, 0.4792, 0.4054], ["Ge", 0.7782, 0.7889, 0.421], ["Ge", 0.138, 0.3853, 0.3803], ["Sn", 0.3813, 0.1155, 0.3855], ["Ge", 0.1022, 0.8705, 0.3743], ["Sn", 0.3728, 0.74, 0.4071], ["Ge", 0.608, 0.384, 0.379], ["Sn", 0.8733, 0.1464, 0.3799], ["Ge", 0.6455, 0.8931, 0.3756], ["Sn", 0.8739, 0.6147, 0.3835], ["Ge", 0.0139, 0.2644, 0.3369], ["Ge", 0.2429, 0.9949, 0.3383], ["Ge", 0.992, 0.7416, 0.3345], ["Ge", 0.2696, 0.5083, 0.3418], ["Ge", 0.5007, 0.2447, 0.3368], ["Ge", 0.758, 0.0115, 0.3335], ["Ge", 0.506, 0.763, 0.3407], ["Ge", 0.7426, 0.4957, 0.337], ["Ge", 0.125, 0.125, 0.2957], ["Ge", 0.375, 0.375, 0.2957], ["Ge", 0.125, 0.625, 0.2957], ["Ge", 0.375, 0.875, 0.2957], ["Ge", 0.625, 0.125, 0.2957], ["Ge", 0.875, 0.375, 0.2957], ["Ge", 0.625, 0.625, 0.2957], ["Ge", 0.875, 0.875, 0.2957], ["Ge", 0.0041, 0.9959, 0.2551], ["Ge", 0.2459, 0.2541, 0.2551], ["Ge", 0.0041, 0.4959, 0.2551], ["Ge", 0.2459, 0.7541, 0.2551], ["Ge", 0.5041, 0.9959, 0.2551], ["Ge", 0.7459, 0.2541, 0.2551], ["Ge", 0.5041, 0.4959, 0.2551], ["Ge", 0.7459, 0.7541, 0.2551], ["Ge", 0.125, 0.375, 0.2116], ["Sn", 0.375, 0.125, 0.2116], ["Ge", 0.125, 0.875, 0.2116], ["Sn", 0.375, 0.625, 0.2116], ["Ge", 0.625, 0.375, 0.2116], ["Sn", 0.875, 0.125, 0.2116], ["Ge", 0.625, 0.875, 0.2116], ["Sn", 0.875, 0.625, 0.2116], ["Ge", 0.0041, 0.2541, 0.1682], ["Ge", 0.2459, 0.9959, 0.1682], ["Ge", 0.0041, 0.7541, 0.1682], ["Ge", 0.2459, 0.4959, 0.1682], ["Ge", 0.5041, 0.2541, 0.1682], ["Ge", 0.7459, 0.9959, 0.1682], ["Ge", 0.5041, 0.7541, 0.1682], ["Ge", 0.7459, 0.4959, 0.1682], ["Ge", 0.125, 0.125, 0.1275], ["Ge", 0.375, 0.375, 0.1275], ["Ge", 0.125, 0.625, 0.1275], ["Ge", 0.375, 0.875, 0.1275], ["Ge", 0.625, 0.125, 0.1275], ["Ge", 0.875, 0.375, 0.1275], ["Ge", 0.625, 0.625, 0.1275], ["Ge", 0.875, 0.875, 0.1275], ["Ge", 0.0106, 0.9924, 0.0842], ["Ge", 0.2494, 0.2521, 0.0883], ["Ge", 0.0141, 0.4896, 0.0885], ["Ge", 0.2488, 0.7472, 0.0831], ["Ge", 0.511, 0.9888, 0.0877], ["Ge", 0.7443, 0.2514, 0.0839], ["Ge", 0.5038, 0.499, 0.0834], ["Ge", 0.7459, 0.7536, 0.088], ["Ge", 0.1463, 0.3827, 0.0452], ["Sn", 0.3791, 0.1186, 0.0472], ["Ge", 0.1357, 0.8735, 0.037], ["Sn", 0.3676, 0.6122, 0.034], ["Ge", 0.6253, 0.3769, 0.0382], ["Sn", 0.8745, 0.1165, 0.0404], ["Ge", 0.6227, 0.8639, 0.0426], ["Sn", 0.8808, 0.6204, 0.0495], ["Ge", 0.0007, 0.2767, 0.0076], ["Ge", 0.2948, 0.9789, 0.9949], ["Ge", 0.9717, 0.7694, 0.0013], ["Ge", 0.2548, 0.4593, 0.985], ["Ge", 0.4853, 0.2541, 0.9969], ["Ge", 0.7554, 0.9678, 0.9978], ["Ge", 0.4896, 0.7692, 0.9919], ["Ge", 0.777, 0.4876, 0.9996], ["Al", 0.8546, 0.764, 0.7713], ["N", 0.1336, 0.7909, 0.8081], ["Al", 0.6848, 0.6025, 0.7458], ["Al", 0.0275, 0.6118, 0.9145], ["N", 0.8959, 0.7678, 0.6702], ["N", 0.0648, 0.3346, 0.6383], ["N", 0.9972, 0.5329, 0.8236], ["Al", 0.7413, 0.3105, 0.8016], ["Al", 0.8908, 0.059, 0.7868], ["Al", 0.0614, 0.2851, 0.5537], ["Al", 0.7016, 0.1925, 0.5862], ["Al", 0.6267, 0.5195, 0.6816], ["Al", 0.5514, 0.7183, 0.4651], ["N", 0.0165, 0.2266, 0.5028], ["N", 0.4698, 0.853, 0.4449], ["N", 0.5803, 0.1372, 0.6649], ["N", 0.8106, 0.0366, 0.5157], ["Al", 0.9693, 0.8128, 0.5468], ["N", 0.2461, 0.0515, 0.952], ["N", 0.9376, 0.3934, 0.555], ["N", 0.9224, 0.5383, 0.6185], ["Al", 0.4263, 0.72, 0.7336], ["Al", 0.559, 0.9357, 0.592], ["N", 0.6641, 0.5911, 0.6366], ["Al", 0.4555, 0.9966, 0.7615], ["N", 0.4393, 0.4953, 0.6028], ["N", 0.4437, 0.9224, 0.9839], ["N", 0.8305, 0.8343, 0.9872], ["N", 0.098, 0.0503, 0.4475], ["N", 0.4463, 0.8768, 0.7255], ["N", 0.4639, 0.5299, 0.834], ["N", 0.4758, 0.9431, 0.5444], ["Al", 0.7301, 0.7388, 0.8584], ["N", 0.5324, 0.586, 0.7216], ["N", 0.7274, 0.5742, 0.9573], ["Al", 0.6349, 0.1235, 0.8235], ["N", 0.064, 0.731, 0.8791], ["Al", 0.5309, 0.0144, 0.9474], ["N", 0.6015, 0.3291, 0.6006], ["Al", 0.9744, 0.0208, 0.705], ["N", 0.7349, 0.5619, 0.5582], ["Al", 0.1883, 0.668, 0.5657], ["N", 0.747, 0.1348, 0.784], ["N", 0.314, 0.2208, 0.8139], ["Al", 0.7852, 0.9653, 0.9024], ["Al", 0.0071, 0.693, 0.826], ["Al", 0.4574, 0.2609, 0.7908], ["Al", 0.4161, 0.0976, 0.6524], ["N", 0.3442, 0.2443, 0.6357], ["Al", 0.2184, 0.3216, 0.6687], ["N", 0.8363, 0.6998, 0.8216], ["Al", 0.9805, 0.1587, 0.9141], ["Al", 0.8268, 0.5331, 0.8196], ["Al", 0.2952, 0.4679, 0.5679], ["Al", 0.7641, 0.8359, 0.6978], ["Al", 0.2952, 0.1306, 0.7295], ["Al", 0.4639, 0.3566, 0.631], ["N", 0.9585, 0.9952, 0.9016], ["Al", 0.0609, 0.7535, 0.7075], ["N", 0.3227, 0.2072, 0.9011], ["N", 0.6809, 0.056, 0.8724], ["Al", 0.3899, 0.5649, 0.5002], ["N", 0.4616, 0.1595, 0.7446], ["N", 0.2215, 0.0465, 0.5927], ["Al", 0.359, 0.5279, 0.8758], ["Al", 0.9583, 0.0903, 0.5226], ["Al", 0.6842, 0.2748, 0.6558], ["N", 0.8008, 0.8034, 0.9015], ["N", 0.9469, 0.1413, 0.7396], ["N", 0.3057, 0.4748, 0.6819], ["Al", 0.9665, 0.8291, 0.908], ["Al", 0.9139, 0.3521, 0.5008], ["Al", 0.8998, 0.5513, 0.5635], ["N", 0.233, 0.9738, 0.8613], ["N", 0.7278, 0.4883, 0.8622], ["N", 0.5434, 0.3754, 0.6797], ["Al", 0.1228, 0.1908, 0.4677], ["N", 0.025, 0.0498, 0.655], ["N", 0.2004, 0.2618, 0.7221], ["Al", 0.9158, 0.3792, 0.6105], ["N", 0.1197, 0.6308, 0.4489], ["N", 0.4607, 0.7118, 0.5093], ["Al", 0.0697, 0.9223, 0.7803], ["N", 0.7833, 0.2852, 0.4739], ["Al", 0.9495, 0.5628, 0.7167], ["Al", 0.0776, 0.4476, 0.8592], ["N", 0.0839, 0.9117, 0.7256], ["N", 0.6376, 0.8521, 0.6624], ["N", 0.2324, 0.435, 0.867], ["Al", 0.5793, 0.7236, 0.6339], ["N", 0.4305, 0.4195, 0.5221], ["N", 0.9951, 0.1482, 0.575], ["Al", 0.4823, 0.8717, 0.6744], ["Al", 0.975, 0.1795, 0.6288], ["N", 0.7246, 0.2713, 0.7113], ["Al", 0.2419, 0.2723, 0.8607], ["Al", 0.7022, 0.7109, 0.5524], ["N", 0.2934, 0.0404, 0.6853], ["Al", 0.2228, 0.6989, 0.7755], ["N", 0.8078, 0.8173, 0.5387], ["N", 0.0749, 0.5924, 0.6849], ["N", 0.4027, 0.1906, 0.5453], ["N", 0.3416, 0.7093, 0.8732], ["Al", 0.8074, 0.4004, 0.7302], ["N", 0.9781, 0.4641, 0.9022], ["Al", 0.5228, 0.3073, 0.5488], ["Al", 0.2474, 0.3256, 0.7728], ["Al", 0.4491, 0.7667, 0.5581], ["Al", 0.8261, 0.6225, 0.6514], ["N", 0.1574, 0.8483, 0.6459], ["N", 0.4954, 0.0248, 0.815], ["N", 0.4575, 0.9521, 0.9034], ["N", 0.9499, 0.903, 0.5918], ["N", 0.9922, 0.4713, 0.4786], ["Al", 0.2563, 0.9054, 0.7216], ["Al", 0.5629, 0.2265, 0.7102], ["Al", 0.2258, 0.2097, 0.9475], ["N", 0.7444, 0.467, 0.7763], ["N", 0.0614, 0.2447, 0.9552], ["N", 0.699, 0.7676, 0.4662], ["N", 0.2167, 0.3222, 0.5587], ["N", 0.4355, 0.9519, 0.6285], ["Al", 0.3455, 0.5757, 0.6384], ["N", 0.4482, 0.5964, 0.4432], ["N", 0.5436, 0.1932, 0.9464], ["N", 0.0461, 0.9478, 0.5257], ["Al", 0.1803, 0.0086, 0.6486], ["Al", 0.4364, 0.4504, 0.7145], ["N", 0.493, 0.4482, 0.9069], ["N", 0.8181, 0.2522, 0.6244], ["Al", 0.0434, 0.2698, 0.741], ["Al", 0.578, 0.4332, 0.8535], ["N", 0.247, 0.7325, 0.723], ["N", 0.2078, 0.5322, 0.7677], ["Al", 0.0825, 0.0393, 0.8617], ["N", 0.0282, 0.6637, 0.5444], ["Al", 0.458, 0.6935, 0.8321], ["Al", 0.3155, 0.0562, 0.8168], ["N", 0.3445, 0.3188, 0.9721], ["N", 0.5903, 0.2851, 0.8235], ["N", 0.7008, 0.0152, 0.9486], ["Al", 0.7877, 0.1355, 0.729], ["Al", 0.5845, 0.5614, 0.9336], ["Al", 0.318, 0.0384, 0.9038], ["Al", 0.4592, 0.787, 0.9021], ["N", 0.2886, 0.96, 0.5038], ["Al", 0.7994, 0.7197, 0.9493], ["N", 0.5743, 0.7842, 0.8567], ["Al", 0.0696, 0.007, 0.5779], ["Al", 0.4335, 0.3024, 0.9238], ["N", 0.2845, 0.0057, 0.7666], ["Al", 0.6872, 0.0107, 0.6564], ["Al", 0.3083, 0.9549, 0.557], ["N", 0.9669, 0.4122, 0.736], ["Al", 0.21, 0.5725, 0.7121], ["N", 0.7994, 0.0011, 0.6974], ["Al", 0.8087, 0.9558, 0.5685], ["Al", 0.7918, 0.8879, 0.4906], ["Al", 0.1479, 0.946, 0.4849], ["N", 0.2969, 0.7921, 0.5736], ["N", 0.385, 0.69, 0.7851], ["N", 0.029, 0.0607, 0.8126], ["Al", 0.949, 0.3606, 0.9412], ["N", 0.5825, 0.0716, 0.4725], ["N", 0.6336, 0.1957, 0.5374], ["Al", 0.3192, 0.3006, 0.5155], ["N", 0.9718, 0.7115, 0.9503], ["N", 0.0987, 0.3205, 0.7931], ["N", 0.4181, 0.7222, 0.6513], ["N", 0.7273, 0.7525, 0.7421], ["Al", 0.5517, 0.9513, 0.8595], ["N", 0.8375, 0.2532, 0.9165], ["N", 0.4007, 0.3898, 0.7632], ["Al", 0.0969, 0.5783, 0.5013], ["N", 0.9033, 0.396, 0.9892], ["N", 0.5205, 0.7066, 0.9433], ["N", 0.2085, 0.5638, 0.6073], ["N", 0.5867, 0.7731, 0.5833], ["Al", 0.2886, 0.1975, 0.5853], ["N", 0.696, 0.0264, 0.5999], ["N", 0.2532, 0.2734, 0.4684], ["Al", 0.622, 0.5002, 0.593], ["Al", 0.305, 0.8197, 0.627], ["Al", 0.7126, 0.1489, 0.4949], ["Al", 0.5086, 0.0896, 0.523], ["Al", 0.0781, 0.519, 0.637], ["Al", 0.9948, 0.8654, 0.6402], ["Al", 0.2075, 0.8004, 0.858], ["N", 0.9815, 0.6796, 0.7517], ["Al", 0.3717, 0.5259, 0.7893], ["Al", 0.4124, 0.874, 0.4949], ["Al", 0.0123, 0.2257, 0.8244], ["Al", 0.0567, 0.4725, 0.7787], ["N", 0.8807, 0.8921, 0.4444], ["N", 0.0851, 0.2025, 0.8733], ["N", 0.8733, 0.3047, 0.8313], ["N", 0.7848, 0.5344, 0.6997], ["Al", 0.6964, 0.1641, 0.9225], ["O", 0.9059, 0.9074, 0.7796], ["N", 0.2446, 0.5701, 0.5251], ["Al", 0.8341, 0.3742, 0.877]]}, "structure_after_r2scan": {"lattice_angstrom": [[11.592, 0.0, 0.0], [0.0, 11.592, 0.0], [0.0, 0.0, 34.461]], "sites_fractional": [["Ge", 0.972, 0.989, 0.4192], ["Ge", 0.2926, 0.307, 0.4216], ["Ge", 0.0197, 0.514, 0.4303], ["Ge", 0.1556, 0.7742, 0.4376], ["Ge", 0.5274, 0.9919, 0.4306], ["Ge", 0.7373, 0.289, 0.4248], ["Ge", 0.4226, 0.4797, 0.4064], ["Ge", 0.7682, 0.7915, 0.422], ["Ge", 0.1319, 0.3849, 0.3791], ["Sn", 0.3757, 0.1177, 0.3849], ["Ge", 0.0965, 0.8742, 0.3754], ["Sn", 0.3626, 0.7378, 0.4067], ["Ge", 0.6, 0.3873, 0.378], ["Sn", 0.8649, 0.1483, 0.3807], ["Ge", 0.635, 0.8937, 0.3748], ["Sn", 0.8685, 0.6203, 0.3825], ["Ge", 0.0095, 0.262, 0.3369], ["Ge", 0.2408, 0.9924, 0.3386], ["Ge", 0.9942, 0.7435, 0.3347], ["Ge", 0.2673, 0.5091, 0.3427], ["Ge", 0.4983, 0.2433, 0.3363], ["Ge", 0.7557, 0.0094, 0.3342], ["Ge", 0.5008, 0.7573, 0.3409], ["Ge", 0.7421, 0.4943, 0.3369], ["Ge", 0.125, 0.125, 0.2957], ["Ge", 0.375, 0.375, 0.2957], ["Ge", 0.125, 0.625, 0.2957], ["Ge", 0.375, 0.875, 0.2957], ["Ge", 0.625, 0.125, 0.2957], ["Ge", 0.875, 0.375, 0.2957], ["Ge", 0.625, 0.625, 0.2957], ["Ge", 0.875, 0.875, 0.2957], ["Ge", 0.0041, 0.9959, 0.2551], ["Ge", 0.2459, 0.2541, 0.2551], ["Ge", 0.0041, 0.4959, 0.2551], ["Ge", 0.2459, 0.7541, 0.2551], ["Ge", 0.5041, 0.9959, 0.2551], ["Ge", 0.7459, 0.2541, 0.2551], ["Ge", 0.5041, 0.4959, 0.2551], ["Ge", 0.7459, 0.7541, 0.2551], ["Ge", 0.125, 0.375, 0.2116], ["Sn", 0.375, 0.125, 0.2116], ["Ge", 0.125, 0.875, 0.2116], ["Sn", 0.375, 0.625, 0.2116], ["Ge", 0.625, 0.375, 0.2116], ["Sn", 0.875, 0.125, 0.2116], ["Ge", 0.625, 0.875, 0.2116], ["Sn", 0.875, 0.625, 0.2116], ["Ge", 0.0041, 0.2541, 0.1682], ["Ge", 0.2459, 0.9959, 0.1682], ["Ge", 0.0041, 0.7541, 0.1682], ["Ge", 0.2459, 0.4959, 0.1682], ["Ge", 0.5041, 0.2541, 0.1682], ["Ge", 0.7459, 0.9959, 0.1682], ["Ge", 0.5041, 0.7541, 0.1682], ["Ge", 0.7459, 0.4959, 0.1682], ["Ge", 0.125, 0.125, 0.1275], ["Ge", 0.375, 0.375, 0.1275], ["Ge", 0.125, 0.625, 0.1275], ["Ge", 0.375, 0.875, 0.1275], ["Ge", 0.625, 0.125, 0.1275], ["Ge", 0.875, 0.375, 0.1275], ["Ge", 0.625, 0.625, 0.1275], ["Ge", 0.875, 0.875, 0.1275], ["Ge", 0.0086, 0.9933, 0.0845], ["Ge", 0.2479, 0.2528, 0.0882], ["Ge", 0.0131, 0.4903, 0.0886], ["Ge", 0.247, 0.7463, 0.0836], ["Ge", 0.5092, 0.9884, 0.088], ["Ge", 0.7436, 0.2508, 0.0841], ["Ge", 0.5032, 0.4988, 0.084], ["Ge", 0.745, 0.755, 0.0884], ["Ge", 0.1436, 0.3832, 0.0453], ["Sn", 0.3758, 0.1168, 0.0475], ["Ge", 0.1318, 0.8723, 0.0383], ["Sn", 0.3638, 0.609, 0.0354], ["Ge", 0.6218, 0.3754, 0.0392], ["Sn", 0.8714, 0.1156, 0.0402], ["Ge", 0.6186, 0.8626, 0.0432], ["Sn", 0.8763, 0.619, 0.05], ["Ge", 0.996, 0.2771, 0.0083], ["Ge", 0.2876, 0.9777, 0.9964], ["Ge", 0.9654, 0.7676, 0.0022], ["Ge", 0.2522, 0.4579, 0.9858], ["Ge", 0.4801, 0.2509, 0.9976], ["Ge", 0.7485, 0.9672, 0.9988], ["Ge", 0.4836, 0.767, 0.9935], ["Ge", 0.7717, 0.4865, 0.0009], ["Al", 0.8409, 0.7643, 0.773], ["N", 0.1177, 0.7868, 0.809], ["Al", 0.675, 0.5962, 0.746], ["Al", 0.016, 0.6076, 0.9154], ["N", 0.8753, 0.7646, 0.6677], ["N", 0.0519, 0.3319, 0.6397], ["N", 0.9852, 0.5319, 0.8234], ["Al", 0.7302, 0.3062, 0.8025], ["Al", 0.8774, 0.0589, 0.7875], ["Al", 0.0491, 0.283, 0.5538], ["Al", 0.6892, 0.1891, 0.5873], ["Al", 0.6116, 0.5158, 0.6825], ["Al", 0.5385, 0.7184, 0.4658], ["N", 0.0046, 0.2244, 0.5028], ["N", 0.4574, 0.8534, 0.4454], ["N", 0.5673, 0.1341, 0.6657], ["N", 0.7986, 0.035, 0.5168], ["Al", 0.9565, 0.8102, 0.5474], ["N", 0.2386, 0.0494, 0.9534], ["N", 0.9254, 0.391, 0.5552], ["N", 0.9091, 0.5333, 0.6195], ["Al", 0.4164, 0.7172, 0.7356], ["Al", 0.546, 0.9326, 0.5933], ["N", 0.6489, 0.5875, 0.6376], ["Al", 0.4457, 0.9954, 0.7623], ["N", 0.4254, 0.49, 0.6038], ["N", 0.4355, 0.9197, 0.9851], ["N", 0.8266, 0.8353, 0.9876], ["N", 0.0891, 0.0482, 0.4481], ["N", 0.4361, 0.8736, 0.7268], ["N", 0.4513, 0.5267, 0.835], ["N", 0.4626, 0.9406, 0.5455], ["Al", 0.7185, 0.734, 0.8602], ["N", 0.5197, 0.5828, 0.723], ["N", 0.7172, 0.5731, 0.9591], ["Al", 0.6225, 0.1204, 0.8245], ["N", 0.0531, 0.7279, 0.8807], ["Al", 0.5217, 0.0107, 0.9483], ["N", 0.5897, 0.3261, 0.6022], ["Al", 0.9616, 0.0188, 0.706], ["N", 0.7211, 0.5595, 0.5594], ["Al", 0.1752, 0.6652, 0.5667], ["N", 0.7337, 0.1343, 0.7848], ["N", 0.3027, 0.217, 0.8152], ["Al", 0.7749, 0.9619, 0.9033], ["Al", 0.9943, 0.691, 0.8296], ["Al", 0.4459, 0.2592, 0.7918], ["Al", 0.4029, 0.0937, 0.6533], ["N", 0.331, 0.2406, 0.637], ["Al", 0.2054, 0.3182, 0.6696], ["N", 0.8254, 0.6983, 0.8228], ["Al", 0.9713, 0.1557, 0.915], ["Al", 0.8153, 0.5307, 0.82], ["Al", 0.2831, 0.4659, 0.569], ["Al", 0.7514, 0.8324, 0.6977], ["Al", 0.2847, 0.1279, 0.7301], ["Al", 0.4511, 0.3521, 0.6321], ["N", 0.9485, 0.9922, 0.9025], ["Al", 0.0636, 0.7557, 0.7056], ["N", 0.3131, 0.2045, 0.9025], ["N", 0.6697, 0.0521, 0.8734], ["Al", 0.3778, 0.5636, 0.5014], ["N", 0.4507, 0.1585, 0.7455], ["N", 0.2082, 0.0424, 0.594], ["Al", 0.3474, 0.5247, 0.8771], ["Al", 0.9462, 0.0888, 0.5231], ["Al", 0.6729, 0.272, 0.6561], ["N", 0.7913, 0.7997, 0.9028], ["N", 0.9333, 0.1398, 0.7406], ["N", 0.2924, 0.4719, 0.683], ["Al", 0.9561, 0.8268, 0.9097], ["Al", 0.9021, 0.35, 0.5012], ["Al", 0.8861, 0.5484, 0.5646], ["N", 0.2223, 0.97, 0.862], ["N", 0.7175, 0.4864, 0.863], ["N", 0.5287, 0.3721, 0.681], ["Al", 0.1116, 0.189, 0.4681], ["N", 0.0111, 0.0458, 0.6557], ["N", 0.1881, 0.2574, 0.7231], ["Al", 0.9041, 0.3751, 0.6108], ["N", 0.1066, 0.6323, 0.45], ["N", 0.4467, 0.7125, 0.5096], ["Al", 0.0525, 0.918, 0.7811], ["N", 0.7705, 0.2836, 0.4743], ["Al", 0.9384, 0.562, 0.7159], ["Al", 0.0653, 0.4437, 0.859], ["N", 0.0726, 0.9127, 0.7269], ["N", 0.6232, 0.849, 0.6635], ["N", 0.22, 0.4323, 0.8673], ["Al", 0.5648, 0.7202, 0.6348], ["N", 0.4186, 0.4183, 0.5231], ["N", 0.9845, 0.1465, 0.5753], ["Al", 0.4684, 0.8675, 0.6753], ["Al", 0.9632, 0.176, 0.6292], ["N", 0.7129, 0.269, 0.7114], ["Al", 0.2314, 0.2689, 0.862], ["Al", 0.6892, 0.7089, 0.5543], ["N", 0.2804, 0.036, 0.6864], ["Al", 0.2105, 0.6974, 0.7765], ["N", 0.794, 0.815, 0.5394], ["N", 0.0649, 0.5915, 0.6849], ["N", 0.391, 0.1892, 0.5468], ["N", 0.3295, 0.7057, 0.8744], ["Al", 0.7965, 0.3977, 0.7306], ["N", 0.9673, 0.4609, 0.9023], ["Al", 0.5107, 0.3058, 0.5502], ["Al", 0.2354, 0.3173, 0.7742], ["Al", 0.4358, 0.7672, 0.5585], ["Al", 0.8102, 0.6181, 0.6513], ["N", 0.1413, 0.842, 0.6484], ["N", 0.4845, 0.021, 0.8161], ["N", 0.447, 0.9485, 0.9045], ["N", 0.9379, 0.902, 0.5919], ["N", 0.9816, 0.4683, 0.4785], ["Al", 0.2456, 0.9053, 0.7236], ["Al", 0.551, 0.2247, 0.7106], ["Al", 0.2175, 0.2077, 0.9489], ["N", 0.7334, 0.463, 0.777], ["N", 0.0535, 0.2426, 0.9558], ["N", 0.6862, 0.77, 0.4662], ["N", 0.2042, 0.3198, 0.5595], ["N", 0.4221, 0.9482, 0.6296], ["Al", 0.3321, 0.5716, 0.6393], ["N", 0.4373, 0.5963, 0.4436], ["N", 0.5358, 0.1908, 0.9471], ["N", 0.033, 0.9452, 0.5258], ["Al", 0.1659, 0.0041, 0.6501], ["Al", 0.422, 0.447, 0.7158], ["N", 0.4831, 0.4459, 0.908], ["N", 0.8067, 0.2483, 0.6246], ["Al", 0.0309, 0.2669, 0.7417], ["Al", 0.5668, 0.431, 0.8544], ["N", 0.2326, 0.7326, 0.7241], ["N", 0.1927, 0.5333, 0.7682], ["Al", 0.0716, 0.0355, 0.8622], ["N", 0.0147, 0.6604, 0.5454], ["Al", 0.4456, 0.6898, 0.8333], ["Al", 0.3058, 0.0526, 0.8177], ["N", 0.3392, 0.316, 0.9736], ["N", 0.5788, 0.2828, 0.8248], ["N", 0.6919, 0.0122, 0.9495], ["Al", 0.7746, 0.1334, 0.7296], ["Al", 0.574, 0.5583, 0.9354], ["Al", 0.3079, 0.0351, 0.9046], ["Al", 0.4479, 0.783, 0.9032], ["N", 0.2762, 0.9612, 0.505], ["Al", 0.791, 0.7176, 0.951], ["N", 0.5627, 0.7796, 0.858], ["Al", 0.0573, 0.0053, 0.578], ["Al", 0.425, 0.2994, 0.9246], ["N", 0.2772, 0.0044, 0.7675], ["Al", 0.6733, 0.0079, 0.6574], ["Al", 0.295, 0.9525, 0.5583], ["N", 0.9562, 0.412, 0.7364], ["Al", 0.1974, 0.5691, 0.7131], ["N", 0.7862, 0.998, 0.6983], ["Al", 0.7959, 0.9543, 0.5693], ["Al", 0.7813, 0.8877, 0.4918], ["Al", 0.1365, 0.9445, 0.4858], ["N", 0.283, 0.7902, 0.5746], ["N", 0.371, 0.6871, 0.7865], ["N", 0.0164, 0.0572, 0.8132], ["Al", 0.9397, 0.3577, 0.9416], ["N", 0.5715, 0.0701, 0.4735], ["N", 0.6208, 0.1938, 0.5387], ["Al", 0.3083, 0.2992, 0.517], ["N", 0.9632, 0.707, 0.9516], ["N", 0.0866, 0.3164, 0.7938], ["N", 0.4038, 0.7185, 0.6521], ["N", 0.7156, 0.7481, 0.7428], ["Al", 0.541, 0.9469, 0.8604], ["N", 0.8279, 0.2509, 0.9175], ["N", 0.3848, 0.3874, 0.7647], ["Al", 0.0841, 0.5777, 0.5023], ["N", 0.8974, 0.3945, 0.99], ["N", 0.5085, 0.7023, 0.9445], ["N", 0.1957, 0.561, 0.6079], ["N", 0.5724, 0.7701, 0.5844], ["Al", 0.275, 0.1948, 0.5865], ["N", 0.6826, 0.0234, 0.6008], ["N", 0.2427, 0.2719, 0.4694], ["Al", 0.6078, 0.4974, 0.594], ["Al", 0.2904, 0.8152, 0.6281], ["Al", 0.701, 0.1474, 0.4965], ["Al", 0.4961, 0.0877, 0.5246], ["Al", 0.0653, 0.5156, 0.6375], ["Al", 0.9781, 0.864, 0.6405], ["Al", 0.1961, 0.7976, 0.8589], ["N", 0.9619, 0.687, 0.7481], ["Al", 0.3569, 0.5229, 0.7908], ["Al", 0.3988, 0.8739, 0.4954], ["Al", 0.0013, 0.2214, 0.8255], ["Al", 0.0459, 0.4669, 0.7794], ["N", 0.8718, 0.8912, 0.4453], ["N", 0.0755, 0.198, 0.874], ["N", 0.8627, 0.3008, 0.8323], ["N", 0.7709, 0.5321, 0.7006], ["Al", 0.6873, 0.1611, 0.9232], ["O", 0.8897, 0.9071, 0.7805], ["N", 0.2322, 0.5686, 0.5259], ["Al", 0.8235, 0.3713, 0.8777]]}, "definitions": "The barrier for holes is the channel's valence edge less the insulator's, and that for electrons is the insulator's conduction edge less the channel's. By our own rule, the glass's valence edge passes over one filled level for every 20 anions, which in oxides usually puts it 0.2 to 0.7 eV under the highest, and with nitrogen can put it further. Its conduction edge passes over up to as many empty levels that are spread over fewer than ten atoms.", "notes_on_the_results": {"caveats": ["The channel has next to no gap in this calculation, and any that the real one has would lower the barrier for electrons."], "why_null": "Most of this design's stacks have no gap, so charge can cross their interfaces and pin the line-up. The mean barriers are left null, as are those of each stack with no gap."}, "run_times": ["r²SCAN and HSE06 on the channel's crystal in our DFT code (8 atoms): 55 s on 16 vCPUs (Intel Xeon).", "melt, quench and vibrations of the glass with PET-MAD, 6 runs (142 atoms): 3,089 to 3,964 s each on 4 vCPUs (AMD EPYC).", "r²SCAN relaxation of the glass in our DFT code, 6 runs (142 atoms): 77 to 174 s each on 16 vCPUs (AMD EPYC, Intel Xeon).", "levels of the glass in our DFT code, once with HSE06 and twice with dielectric-dependent PBE0, 6 runs (142 atoms): 147 to 551 s each on 16 vCPUs (AMD EPYC, Intel Xeon).", "melt and quench of the insulator on the channel with PET-MAD, 10 runs (289 atoms): 606 to 1,936 s each on 16 vCPUs (AMD EPYC, Intel Xeon).", "r²SCAN relaxation of the stack in our DFT code, 10 runs (289 atoms): 290 to 806 s each on 16 vCPUs (AMD EPYC, Intel Xeon)."]}